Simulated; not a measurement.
{"formula": "Na3HgF7", "space_group": "Cm", "property": "relaxed structure and formation energy", "method": {"name": "r²SCAN", "program": "dft", "known_error": "On oxides and halides in our tests, it missed measured formation enthalpies by 0.07 eV per atom and volumes by 1% on average. Its competing phases and elements may have used any of our builds. Put on one zero, their energies agreed within 0.13 meV per atom in nine of ten, but about one magnetic run in fifty ended in another state."}, "notes": ["DFT took every step of the relaxation. No distortion of lower symmetry was looked for, except any that an order of spins or orbitals brings, so the crystal may be unstable against one.", "The values with spin–orbit coupling rest on a further run, with no atom moved and the spins started along c. All the others leave it out.", "The hull is built from a list of measured and predicted phases of these elements, in the same method. Most of those were relaxed by a learned potential and then loosely by DFT, which in a few left the potential's cell as it was.", "A label such as Na1 counts that element's sites, in the structure's order.", "The formation energy is relative to bcc Na, solid Hg and F₂ molecules.", "Our list of phases has no other structure of this formula, so none was compared.", "Its two gaps alone don't show whether spin–orbit coupling has inverted the bands.", "r²SCAN can choose the wrong magnetic order, or give one to a crystal that really has none."], "caution": "Some of these results are doubtful; see the notes after them.", "structure": {"cell": {"a": 7.869, "b": 7.5, "c": 6.287, "beta": 124}, "sites": [["Na", "2a", 0, 0, 0], ["Na", "4b", -0.0019, 0.2649, 0.4594], ["Hg", "2a", 0.5261, 0, 0.98], ["F", "2a", -0.0666, 0, 0.2939], ["F", "2a", 0.3447, 0, 0.1327], ["F", "2a", 0.6502, 0, 0.7533], ["F", "4b", 0.1429, 0.2749, 0.221], ["F", "4b", 0.365, 0.2127, 0.724]], "relaxed_in": "r²SCAN", "before_relaxation": {"source": "a calculated one from the Alexandria database", "space_group": "Cm", "cell": {"a": 8.178, "b": 8.149, "c": 6.165, "beta": 129.11}, "sites": [["Na", "2a", 0, 0, 0], ["Na", "4b", 0.0047, 0.2661, 0.445], ["Hg", "2a", 0.4441, 0, 0.8838], ["F", "2a", 0.1034, 0, 0.4575], ["F", "2a", 0.3196, 0, 0.098], ["F", "2a", 0.6189, 0, 0.738], ["F", "4b", 0.1493, 0.2978, 0.211], ["F", "4b", 0.3797, 0.2747, 0.7024]]}}, "values": {"formation_energy_eV_per_atom": -2.075, "energy_above_hull_meV_per_atom": 42, "cohesive_energy_eV_per_atom": 2.97, "band_gap_eV": 0.08, "gap_is_direct": false, "least_direct_gap_eV": 0.4, "density_g_per_cm3": 4.35, "volume_Å3_per_atom": 13.98, "magnetic_order": "ferromagnetic", "kind_of_order_is_decided_in_this_method": false, "net_moment_μB_per_formula_unit": 2.0, "formation_energy_with_spin_orbit_eV_per_atom": -2.085, "band_gap_with_spin_orbit_eV": 0.11, "dimensions_of_bonding": 3, "is_polar": true, "nearest_neighbours_Å": {"Hg–F": 2.11, "Na–F": 2.17}, "neighbours": {"Na1": "7 F at 2.18 to 2.59 Å", "Na2": "7 F at 2.17 to 2.45 Å", "Hg": "7 F (6 at 2.11 to 2.13 and 1 at 2.66 Å) [HgF₆ octahedron, angles 77 to 108°]", "F1": "3 Na (2 at 2.17 and 1 at 2.18 Å) and 1 Hg at 2.66 Å", "F2, F3, F4 and F5": "1 Hg at 2.11 to 2.13 Å and 3 Na at 2.28 to 2.59 Å"}, "shortest_distances_of_other_pairs_Å": {"Na–Na": 3.51, "Na–Hg": 3.6}, "lowest_mixture_of_other_formulas": [{"formula": "NaHgF4", "space_group": "I4/mcm", "share_of_atoms": 0.545, "formation_energy_eV_per_atom": -1.907, "structure_is_by_analogy": true}, {"formula": "NaF", "space_group": "Fm-3m", "share_of_atoms": 0.364, "formation_energy_eV_per_atom": -2.951, "structure_is_from": "the Materials Project"}, {"formula": "F2", "space_group": "C2/c", "share_of_atoms": 0.091, "formation_energy_eV_per_atom": -0.048, "structure_is_from": "the Materials Project"}], "energy_above_that_mixture_meV_per_atom": 42}, "notes_on_the_results": {"notes": ["The crystal's relaxation moved far from the starting structure.", "Through its 7 F, each Na shares edges with 6 Na and 3 Hg, and corners with 2 Na and 1 Hg. Through its 7 F, Hg shares edges with 9 Na, and corners with 3 Na.", "Started from a learned potential's guess instead, DFT relaxes the crystal into another form, which isn't clearly lower.", "The magnetic order is undecided, since the lowest states are too close to rank with confidence.", "The band gap is indirect, from Γ to the zone-boundary point k = (1, 0, −0.5). Both edges of the gap belong to the minority spin. The least direct gap within one spin lies at the zone-boundary point k = (0.5, 0.5, −0.5). Here k is in the reciprocal axes of the conventional cell.", "In r²SCAN, a gap as narrow as this crystal's is often half the real one, or less."]}, "run_times": {"relaxation_and_ground_state": ["The learned potential PET-MAD, first guess at the structure, which DFT may not use (11 atoms): 45 s on 4 vCPUs (AMD EPYC).", "r²SCAN single point, 21 runs: from 7 s (11 atoms, 128 k-points, light settings) to 72 s (11 atoms, 600 k-points) on 4 vCPUs, summing to 9.7 min.", "r²SCAN single point, 7 runs (22 atoms, spin-polarised, light settings): from 10 s (60 k-points) to 17 s (64 k-points) on 16 vCPUs, summing to 99 s.", "r²SCAN single point (22 atoms, 300 k-points, spin-polarised): 4 s on one H100 GPU.", "r²SCAN relaxation, 2 runs (spin-polarised): 3 s (22 atoms, 60 k-points, 2 steps) and 6 s (11 atoms, 245 k-points, 9 steps) on one H100 GPU.", "r²SCAN relaxation, 4 runs (spin-polarised): from 11 s (11 atoms, 5×5×5 k-mesh, 6 steps) to 37 s (11 atoms, 245 k-points, 8 steps) on 16 vCPUs (AMD EPYC), summing to 95 s.", "r²SCAN relaxation (11 atoms, 120 k-points, spin-polarised, 16 steps): 69 s on 4 vCPUs (Intel Xeon 6975P-C).", "r²SCAN single point with band energies, 2 runs (11 atoms, 600 k-points, spin-polarised): 4 s (bands at 43 k-points) and 4 s (bands at 381 k-points) on one H100 GPU.", "r²SCAN single point with band energies, 2 runs (11 atoms, spin-polarised): 29 s (175 k-points, bands at 16 k-points) and 36 s (600 k-points, bands at 15 k-points) on 4 vCPUs.", "r²SCAN+SOC single point with band energies (11 atoms, 175 k-points, bands at 16 k-points): 1.7 min on 16 vCPUs (Intel Xeon).", "r²SCAN+SOC single point with band energies (11 atoms, 175 k-points, with a search for the band edges over many further k-points): 12 min on 4 vCPUs (Intel Xeon 6975P-C).", "Together these used 3.0 vCPU-hours and 21 s of an H100."]}}